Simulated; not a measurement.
{"fragment": "COOH", "formula": "CHO2", "covered_by": "acac*, 3 in the cell, or 1.8 a nm²", "abbreviations": {"acac": "acetylacetonate, C5H7O2"}, "face": "Ru(10-15)", "about": "Part of a network of reactions for the thermal atomic layer deposition of Ru on itself. The slab was cut from the crystal at rev-vdW-DF2's lattice (a = 2.711, c = 4.276 Å), and is 7.2 Å thick, with its lowest 50% of atoms held. It has narrow (0001) terraces, between steps of both close-packed sorts. In rev-vdW-DF2's tests of this slab with Cl, CO and an adatom, a finer k-mesh than the energies' moved an energy of adsorption by up to 0.01 eV (0.6%), a wider cell (where the site was the same) by 0.01 eV (0.6%), and more held layers by 0.13 eV (7.0%), where the percentages are of those energies' mean size.", "method": "Plane-wave PAW DFT in our DFT code. rev-vdW-DF2 made the structures and vibrations, from starts that learned potentials proposed, and r²SCAN+rVV10, optB88-vdW and RPBE are single points on those structures. optB88-vdW is close kin to rev-vdW-DF2, so their agreement shows little. RPBE has no dispersion, so it binds large fragments too weakly, to the slab and to each other. A star marks what is adsorbed. Energies are electronic, with no zero-point energy unless they say so. PET-MAD ran with D3 dispersion. The slab is Ru100, with its lowest 50 atoms held, in a cell of 1.69 nm² by 25 Å, with a dipole correction. Its k-mesh is 2×2 shifted for structures and 2×2 shifted for energies, which are extrapolated from a Gaussian smearing of 0.2 eV. Each energy had a search for lower electronic states. rev-vdW-DF2's also tested for a magnet, and the other methods have spin only where it found one. In a bond or a structure the slab's atoms are marked (s) and the layer's (l), and z is from the slab's highest atom under the layer alone. Atoms count as bonded within 1.22 times the sum of their covalent radii plus 0.1 Å, and hollows of different stacking aren't told apart. Wavenumbers are with the slab held still, so by the reduced mass the stretch of a bond to one of its atoms is too low, by up to about half where that atom is much the lighter. The layer is held still too, so the stretch of a heavy atom's bond to one of its light atoms can be several times too low. The layer's copies are spectators, and whatever the equation names is added to them. Every structure has that same count, which stay whole on the slab but are arranged anew, and its energy is taken against the layer alone, as its own search arranged it, which needn't be the lowest way. What is added can squeeze the spectators into the rest of a small cell, which can cost more than on a wide face at this coverage. Only a metal atom that is added, bare or in a complex, may bond to spectators, and not if one of its ligands is their like. Any other bond to one counts as another species, and so as another step. Whether such a layer would form, or last at a process's temperature, isn't tested here.", "the_layer_alone_in_rev-vdW-DF2": {"copies_by_their_bonds": {"C to 1 Ru (×2); O to 1 Ru; O to 2 Ru": 1, "O to 2 Ru (×2)": 1, "C to 1 Ru (×2); O to 1 Ru (×2)": 1}}, "known_errors": ["Against 9 binding energies of H, O and small molecules on Ru, Rh and Ir, derived from measurements, the mean absolute error was 0.33 eV (29% of the mean size) in rev-vdW-DF2, 0.49 (43%) in r²SCAN+rVV10, 0.33 (29%) in optB88-vdW and 0.29 (25%) in RPBE. In rev-vdW-DF2, all of them were too strong. RPBE's error is mostly that of NH₃ and two alkanes, which it binds too weakly or not at all. In rev-vdW-DF2, 7 differences between them of over 0.2 eV (0.61 on average) were 25% off, and 100% had the right sign. So rev-vdW-DF2 missed our pass mark (0.2 eV and 25%, with differences under 50% off and 85% right in sign). Trends between faces are barely tested. No measured case had a halogen, a precursor or a large ligand, or was on Mo or a compound.", "That check is of clean faces. Among spectators only two values were checked, water's binding among O on Ru and CO's barrier to burning among O on Rh (with 0.44 of a layer, against the measured 0.5), and the mean absolute error was 0.18 eV (20% of the mean size) in rev-vdW-DF2, 0.33 (37%) in r²SCAN+rVV10, 0.18 (21%) in optB88-vdW and 0.27 (30%) in RPBE. These are too few for a pass.", "A lower arrangement may exist. A fragment that is no step's reactant has seldom had such a start.", "Of 161 random states and tops on covered faces, a search twice as long from another seed found one lower by over 0.1 eV for 29 (18%), by 1.12 eV at most, and only a higher one for 25. It found one for 1 of the 2 that had none.", "In 14 random cases with no spin in the narrower cells, VASP's r²SCAN+rVV10 gave the saddles' heights over their two ends within 0.008 eV of this program's on average (1.0% of their mean size), and 0.04 eV at worst."], "search": "The learned potential PET-MAD relaxed 66 starts, and then 32 changes to the lowest. Some were set aside, as it bonded to a spectator (5 starts); it broke up (1 start); a spectator broke up (1 start). Another learned potential relaxed the lowest again. DFT relaxed 4 of the proposed structures.", "reaction": "2 H2O(g) + CH4(g) → COOH* + 3.5 H2(g)", "its_energy_eV": {"covered": {"rev-vdW-DF2": 0.34, "r²SCAN+rVV10": 0.38, "optB88-vdW": 0.36, "RPBE": 1.47, "range": "1.13 eV, 177% of their mean size (0.04 eV without RPBE)", "signs": "agree"}, "clean": {"rev-vdW-DF2": 0.77, "r²SCAN+rVV10": 0.87, "optB88-vdW": 0.69, "RPBE": 1.49}}, "rise_from_the_clean_face_eV": {"rev-vdW-DF2": -0.42, "r²SCAN+rVV10": -0.49, "optB88-vdW": -0.33, "RPBE": -0.02, "range": "0.47 eV, 149% of their mean size (0.16 eV without RPBE)", "signs": "too near zero to tell"}, "in_rev-vdW-DF2": {"bonded": "O to 1 Ru; C to 1 Ru", "bonded_on_the_clean_face": "O to 1 Ru; C to 1 Ru", "bonds_to_the_slab_Å": {"O1–Ru(s)": [2.12], "C2–Ru(s)": [2.02]}, "own_bonds_Å": {"O1–C2": 1.27, "C2–O3": 1.34, "O3–H4": 0.98}, "bader_charge_e": -0.39, "bader_charges_e": {"O1": -1.09, "C2": 1.18, "O3": -1.08, "H4": 0.59}, "work_function_eV": {"the_layer_alone": 4.04, "with_it": 4.5}, "wavenumbers_cm-1": "43 105 152 247 344 465 658 705 1113 1220 1407 3519", "to_the_nearest_spectators_Å": ["H4–O(l) 2.44", "O1–H(l) 3.66", "O1–H(l) 3.74"], "structure_Å": "O1 0.00 0.00 1.95; C2 0.51 -1.15 1.79; O3 0.77 -1.83 2.92; H4 1.13 -2.71 2.67; Ru(s) -0.51 0.46 -0.05; Ru(s) 0.75 -1.90 -0.07; O(l) 1.87 -4.89 1.86; H(l) 3.25 1.64 1.56; H(l) -3.66 0.62 1.50"}, "notes": ["Some of the clean face's values are from a cell of another width."], "run_times": ["a search for a fragment's layers with the learned potential PET-MAD (240 atoms): 7,437 s on 16 vCPUs (AMD EPYC).", "anneals by molecular dynamics, and relaxations with a learned potential, and not DFT (142 atoms): 126 s on one shared H100.", "relaxations with a learned potential, and not DFT, 2 runs (142 to 146 atoms): 2 to 3 s each on one shared H100.", "rev-vdW-DF2 relaxation of a slab in our DFT code, 8 runs (142 to 146 atoms): 330 to 762 s each on 16 vCPUs (AMD EPYC, Intel Xeon).", "rev-vdW-DF2 single point on a slab in our DFT code, with a search for lower electronic states, 4 runs (142 to 146 atoms): 78 to 812 s each on 16 vCPUs (AMD EPYC).", "a search for a fragment's poses with the learned potential PET-MAD (104 atoms): 789 s on 16 vCPUs (Intel Xeon).", "a search for a fragment's poses among spectators with the learned potential PET-MAD (146 atoms): 1,647 s on 16 vCPUs (Intel Xeon).", "r²SCAN+rVV10 single point on a slab in our DFT code, with a search for lower electronic states, 2 runs (142 to 146 atoms): 305 to 1,121 s each on 16 vCPUs (AMD EPYC, Intel Xeon).", "optB88-vdW single point on a slab in our DFT code, with a search for lower electronic states, 2 runs (142 to 146 atoms): 166 to 242 s each on 16 vCPUs (Intel Xeon).", "RPBE single point on a slab in our DFT code, with a search for lower electronic states, 2 runs (142 to 146 atoms): 52 to 64 s each on 16 vCPUs (AMD EPYC).", "rev-vdW-DF2 force constants of an adsorbate by finite differences in our DFT code (146 atoms): 1,278 s on 16 vCPUs (Intel Xeon)."]}